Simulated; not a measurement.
{"formula": "BaSr2SnS4", "space_group": "Imma", "property": "dielectric response", "method": {"name": "r²SCAN perturbation theory for the field, and r²SCAN+rVV10 finite displacements for the vibrations, at 0 K", "program": "dft", "known_error": "In our tests against measurements, in r²SCAN, electronic permittivities of main-group and closed-shell compounds were typically 4% too high (65 crystals)."}, "notes": ["The indices and the reflectance, at normal incidence, hold well below the gap and above the vibrations, and the polarisability is by Clausius and Mossotti's relation. A single permittivity is a mean over directions, and the single index and the reflectance follow from the mean electronic permittivity. The principal indices are listed lowest first, and the birefringence is their spread.", "Tensors have x along a and y in the plane of a and b, and a Born tensor is that of the atom at its site's listed position, with a row for each direction of the field. An element's sites are numbered in the structure's order.", "The listed frequencies are harmonic, at Γ and transverse, with each degenerate set given once, and a negative one is imaginary. Stability away from Γ wasn't calculated.", "The values leave out spin–orbit coupling.", "The remaining notes are on the crystal's structure and ground state.", "The gap in r²SCAN+rVV10 is typically 20 to 30% too narrow, by our tests."], "structure": {"cell": {"a": 8.586, "b": 8.603, "c": 12.142}, "sites": [["Ba", "4c", 0.25, 0.25, 0.25], ["Sr", "4a", 0, 0, 0], ["Sr", "4d", 0.25, 0.25, 0.75], ["Sn", "4b", 0, 0, 0.5], ["S", "8h", 0, 0.0102, 0.7491], ["S", "8i", 0.2484, 0.25, 0.505]], "relaxed_in": "r²SCAN+rVV10", "starting_structure": "a calculated one from the Alexandria database"}, "values": {"static_permittivity": null, "electronic_permittivity": 5.72, "ionic_permittivity": null, "refractive_index": 2.39, "principal_refractive_indices": [2.352, 2.386, 2.434], "birefringence": 0.082, "reflectance_below_the_gap": 0.168, "electronic_polarisability_Å3_per_formula_unit": 32.7, "static_permittivity_tensor": null, "electronic_permittivity_tensor": [[5.53, 0, 0], [0, 5.92, 0], [0, 0, 5.69]], "born_charges_e": [{"site": "Ba", "mean": 2.5, "tensor": [[2.5, 0, -0.51], [0, 2.55, 0], [-0.57, 0, 2.46]]}, {"site": "Sr1", "mean": 2.73, "tensor": [[3.03, 0, 0], [0, 2.36, -0.05], [0, -0.05, 2.8]]}, {"site": "Sr2", "mean": 2.27, "tensor": [[2.32, 0, 0.49], [0, 2.26, 0], [0.58, 0, 2.22]]}, {"site": "Sn", "mean": 3.58, "tensor": [[2.95, 0, 0], [0, 4.22, 0.14], [0, 0.12, 3.57]]}, {"site": "S1", "mean": -2.65, "tensor": [[-2.32, 0, 0], [0, -2.31, 0.02], [0, 0.04, -3.31]]}, {"site": "S2", "mean": -2.89, "tensor": [[-3.08, 0, 0.02], [0, -3.38, 0], [-0.01, 0, -2.22]]}], "infrared_active_frequencies_cm-1": [-54, 19, 22, 59, 62, 70, 71, 77, 79, 81, 102, 105, 119, 124, 126, 126, 130, 135, 158, 162, 165, 168, 207, 208, 219, 222, 224], "permittivity_that_each_adds": null, "other_optical_frequencies_cm-1": [-69, 69, 99, 119, 134, 152, 155, 156, 160, 207, 208, 213, 214, 217, 221, 221, 258, 259], "highest_polar_longitudinal_frequency_cm-1": 279}, "ground_state": {"method": "r²SCAN+rVV10", "program": "dft", "energy_above_hull_meV_per_atom": 86, "magnetic_order": "none"}, "notes_on_the_results": {"notes": ["The static permittivity is too unsure to count as a result. A vibration at Γ is imaginary, at 69i cm⁻¹, so in r²SCAN+rVV10 the crystal would distort, unless zero-point motion or heat holds it. The ions' response holds only at a minimum. Moving the atoms along the vibration at 69i cm⁻¹ would lower the space group to I2_12_12_1. From the electrons and the real vibrations alone, the static permittivity would be 24.8 along a, 33.6 along b and 198 along c, with a mean of 85.6. That leaves out a polar vibration that came out imaginary or at zero, so a real crystal's value may be far higher for a field along that vibration's dipole.", "The lowest optical vibration's kinetic energy is 66% Sn and 29% S, and the highest one's 100% S.", "By site, the lowest vibration's kinetic energy is 66% Sn and 29% S2.", "The structure's symmetry forbids piezoelectricity."]}, "run_times": {"this_property": ["r²SCAN+rVV10 finite-difference Γ-point phonons with their ground state (16 atoms, 48 k-points): 56 s on 16 vCPUs (AMD EPYC).", "r²SCAN DFPT permittivity and Born charges with their ground state (16 atoms, 48 k-points, further k-points of its own for the field's response): 49 s on 16 vCPUs (AMD EPYC).", "Together these used 28 vCPU-minutes."]}}